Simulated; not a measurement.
{"formula": "SrCu(SeO3)2", "space_group": "C2/c", "property": "surface energy and band edges", "of": {"face": "(2 0 1)", "terminations": ["half a plane of Sr, with SeO at 0.21 Å beneath it as cut", "half a plane of Sr, with SeO at 0.21 Å beneath it as cut"]}, "method": {"name": "r²SCAN on a slab, with HSE06 for the band edges that are marked so", "program": "dft", "known_error": "Magnets with a gap are untested, and on ten faces of other crystals ionisation energies were on average 0.8 eV too low in r²SCAN and 0.4 eV off in HSE06, and up to 1.7 and 1.1 too low."}, "notes": ["The slab was started in the crystal's magnetic order, and no other was tried at the face.", "The band edges are the crystal's own, and leave out the face's states in the gap, which either side may hold.", "The moments are sizes, for each element's outermost atoms, however deep those lie. Each is within a sphere whose radius is about 0.4 of its atom's shortest bond, so a change in that bond at the face changes the value by that alone.", "The cut leaves half of one plane on each side, and a face that ends in a whole plane can have very different values.", "The cut breaks 7.6 Sr–O (2.58 to 2.79 Å) bonds per nm², for the two new faces together.", "The slab's two sides end in the same planes, but their atoms may lie differently, so its energy and stress are their means, and any pair of numbers has one for each.", "The slab's atoms weren't shaken in DFT, so any distortion that orders the orbitals at the face may have been missed. In our tests with a U on six faces whose ions have a choice of orbitals, shaking lowered two surface energies, by 12 and 23%.", "The slab is bare and stoichiometric. A learned potential (PET-OMat) chose its cut and starting positions, from which r²SCAN relaxed it, with its middle held. A reconstruction may have been missed.", "The remaining notes are on the crystal's structure and ground state.", "r²SCAN can choose the wrong magnetic order, or give one to a crystal that really has none."], "caution": "The crystal's structure or ground state is in some doubt; see the notes after the results.", "structure": {"cell": {"a": 8.007, "b": 5.135, "c": 14.915, "beta": 90.34}, "sites": [["Sr", "4e", 0, 0.0541, 0.25], ["Cu", "4a", 0, 0, 0], ["Se", "8f", 0.146, 0.4968, 0.4071], ["O", "8f", 0.0251, 0.293, 0.0823], ["O", "8f", 0.0495, 0.2058, 0.8957], ["O", "8f", 0.1971, 0.4381, 0.3006]], "relaxed_in": "r²SCAN", "starting_structure": "a measured one from the Crystallography Open Database", "slab": {"atoms": 200, "thickness_A": 19.3, "surface_cell": {"a": 10.27, "b": 15.68, "gamma": 80.6}}}, "values": {"mean_surface_energy_J_per_m2": 0.34, "ionisation_energy_eV": [5.79, 5.77], "electron_affinity_eV": [3.98, 3.96], "ionisation_energy_hse06_eV": [6.86, 6.83], "electron_affinity_hse06_eV": [2.83, 2.81], "filled_surface_states_above_valence_top_eV": 0.36, "mean_tensile_surface_stress_averaged_over_directions_N_per_m": -0.2, "outer_atoms_move_out_from_slab_middle_A": [{"Sr": -0.73}, {"Sr": -0.72}], "moment_within_spheres_of_topmost_atoms_μB": [{"Cu": 0.65}, {"Cu": 0.65}], "their_moment_within_spheres_in_the_crystal_μB": [{"Cu": 0.66}, {"Cu": 0.66}]}, "ground_state": {"method": "r²SCAN", "program": "dft", "energy_above_hull_meV_per_atom": 0, "magnetic_order": "antiferromagnetic"}, "notes_on_the_results": {"notes": ["The remaining notes are on the crystal's structure and ground state.", "Without a U, the gap in r²SCAN of a compound with moments on an open d shell can be several times too narrow."]}, "run_times": {"this_property": ["The learned potential PET-OMat, first guess at the structure, which DFT may not use (40 atoms): 13 s on 4 vCPUs (Intel Xeon).", "The learned potential PET-OMat, screening and relaxations of candidate slabs, 6 runs: from 8 s (at most 96 atoms) to 9.6 min (at most 200 atoms, 9 faces) on 16 vCPUs, summing to 25 min.", "r²SCAN relaxation in a fixed cell, 5 runs (4 k-points, spin-polarised, cell with vacuum): from 3.7 min (120 atoms, 5 steps) to 16 min (120 atoms, 19 steps) on 16 vCPUs (AMD EPYC), summing to 44 min.", "r²SCAN relaxation in a fixed cell (200 atoms, 6 k-points, spin-polarised, cell with vacuum, 9 steps): 17 min on 32 vCPUs (AMD EPYC).", "r²SCAN single point, 12 runs (spin-polarised): from 20 s (40 atoms, 24 k-points) to 11 min (200 atoms, 4 k-points, cell with vacuum) on 16 vCPUs, summing to 40 min.", "r²SCAN single point (200 atoms, 6 k-points, spin-polarised, cell with vacuum): 8.3 min on 32 vCPUs (AMD EPYC).", "r²SCAN single point with band energies, 3 runs (spin-polarised): from 18 s (40 atoms, 18 k-points, bands at 1 k-point) to 18 min (200 atoms, 4 k-points, bands at 14 k-points, cell with vacuum) on 16 vCPUs (AMD EPYC), summing to 28 min.", "r²SCAN single point with band energies (200 atoms, 6 k-points, bands at 14 k-points, spin-polarised, cell with vacuum): 19 min on 32 vCPUs (AMD EPYC).", "HSE06 single point with band energies (40 atoms, 18 k-points, bands at 2 k-points, spin-polarised): 1.7 min on 32 vCPUs (AMD EPYC).", "HSE06 single point, 2 runs (120 atoms, 2 k-points, spin-polarised, cell with vacuum): 1.9 to 3.9 h each on 32 vCPUs.", "HSE06 single point, out of memory (120 atoms, 4 k-points, spin-polarised, cell with vacuum): 31 s on 16 vCPUs (AMD EPYC).", "Together these used 249 vCPU-hours.", "These runs were for 3 cuts of its faces together."]}}